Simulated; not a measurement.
{"formula": "Mg5Pd6Ga", "space_group": "Immm", "property": "optical response and colour of a metal", "method": {"name": "r²SCAN", "program": "dft", "known_error": "In our tests on 21 metals, its reflectance near 633 nm missed the measured one by 4 percentage points in the median, but by 19 to 28 in copper, TiN and AuAl₂, and in an earlier test by 38 in VN."}, "notes": ["The spectrum is that of independent particles, without local fields or spin–orbit coupling. The free electrons' damping isn't calculated, but taken as 0.1 eV. The transitions between bands are smeared by 0.1 eV, and their lifetimes, which would smooth peaks and dips, are left out.", "A reflectance is a flat surface's at normal incidence, and the colour is that of its mirror reflection in daylight. They and ε are means over polarisations. The film is free-standing and has that mean ε, and the sunlight is AM1.5G. The sphere is far smaller than the wavelength, and a value for a range is a mean over photon energy.", "The lowest plasmon is taken as the first energy at which ε₁ rises through zero with an ε₂ under 2, or under 5 if that zero is sharp. The strongest peak of energy loss can lie far higher. Over 8 eV ε₁ often grazes zero, so the plasmon can be many eV wide, and another zero could have counted. Its energy hasn't been tested against measurement."], "values": {"unscreened_plasma_energy_of_free_electrons_eV": 6.62, "least_unscreened_plasma_energy_over_polarisations_eV": 6.25, "polarisation_of_plasmon_and_onset": "along a", "lowest_plasmon_eV": 12.43, "interband_onset_eV": null, "reflectance_percent": {"450 nm": 47, "550 nm": 59, "633 nm": 71, "650 nm": 73}, "permittivity_at_633_nm": {"ε1": -8.8, "ε2": 6.5}, "interband_ε2": {"0.5 eV": 81, "0.75 eV": 22, "1 eV": 9.7, "1.25 eV": 5.8, "1.5 eV": 4.7, "2 eV": 6.0, "3 eV": 6.0, "5 eV": 4.9}, "plasmonic_quality_−ε1/ε2_at_633_nm": 1.4, "colour_CIELAB": {"L*": 82, "a*": 3, "b*": 13, "C*": 13}, "sunlight_absorbed_by_an_opaque_piece_percent": 25, "daylight_through_a_10_nm_film_percent": 48, "width_of_hyperbolic_range_eV": 0.0, "absorption_of_a_small_sphere_in_water_um2_per_um3": {"400 to 700 nm": 35, "700 to 1350 nm": 2.6}, "mean_interband_ε2_from_800_to_2500_nm": 17}, "structure": {"cell": {"a": 4.451, "b": 6.245, "c": 13.332}, "sites": [["Mg", "2a", 0, 0, 0], ["Mg", "4i", 0, 0, 0.3292], ["Mg", "4j", 0.5, 0, 0.1656], ["Pd", "4h", 0, 0.2385, 0.5], ["Pd", "8l", 0, 0.2564, 0.1622], ["Ga", "2d", 0.5, 0, 0.5]], "relaxed_in": "r²SCAN", "starting_structure": "a calculated one from the Alexandria database"}, "ground_state": {"method": "r²SCAN", "program": "dft", "energy_above_hull_meV_per_atom": 0, "magnetic_order": "none"}, "notes_on_the_results": {"notes": ["The free electrons' plasma energy is 6.62 eV (7.1 along a, 6.2 along b and 6.5 along c). The plasmon is given for light polarised along a, where the crystal conducts best. That polarisation's ε₁ first rises through zero at 3.29 eV, but with an ε₂ of 6.4 that is too damped to count as a plasmon. The lowest zero that is sharp, or has little loss, is the plasmon at 12.43 eV.", "Up to 8 eV, the mean ε₂ of the transitions between bands has a local peak of 8.2 at 3.6 eV. For light polarised along a, the ε₂ of the transitions between bands is already over 1 at 0.3 eV, the lowest energy that is looked at, so no onset is given. A clear window, in which it stays under 1 just above the plasmon, is looked for only where the plasmon lies under 5 eV.", "Between 0.5 and 5 eV, a small sphere of it in water absorbs with its most prominent peak at 2.88 eV, where its cross-section for each volume is 49 μm² per μm³ and ε is −2.0 + 5.9i. By 5 eV that cross-section has risen further, to 93. The sphere's plasmon needs ε₁ near −3.5 and a small ε₂.", "From 6.91 eV to 7.04 eV, ε₁ is negative for one polarisation and positive for another, and that is the widest of several such stretches. But to count as hyperbolic it has to be larger in size than ε₂ in both, and no such range is 0.05 eV wide. Within that stretch it comes nearest at 6.96 eV, where ε is −0.09 + 2.7i along a, 0.08 + 2.5i along b and −0.05 + 2.6i along c."]}, "run_times": {"this_property": ["r²SCAN single point with independent-particle optics (12 atoms, 320 k-points, 160-point k-mesh for the optics, 175 bands, k·p interpolation between the k-points): 4.5 min on 4 vCPUs (AMD EPYC)."]}}